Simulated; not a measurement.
{"formula": "BAs", "crystal": "BAs", "space_group": "F-43m", "property": "how much a point defect lowers the lattice thermal conductivity", "of": {"defect": "P on As's site", "site": "4c (0.25, 0.25, 0.25)", "charge": 0, "unpaired_electrons": 0, "guest's_distance_from_that_site_in_r²SCAN_Å": 0.0, "masses_amu": {"P": 31.0, "As": 74.9}, "1e20_per_cm3_as_percent_of_the_atoms": 0.14}, "series": ["Defects on As's site in BAs, at a charge of 0, as scatterers of heat", "P on As's site in BAs, at each charge, as a scatterer of heat", "P on As's site in different crystals, at a charge of 0, as a scatterer of heat"], "method": {"programs": "VASP 6.6.1 for the forces, phono3py 4.13 for three-phonon scattering and the Boltzmann equation, FourPhonon 1.3 for four-phonon scattering, and our own scripts for the sum over the three lowest branches, isotope scattering (by Tamura's formula), relaxations, force constants and T-matrix", "steps": ["The defect's spin and starting structure were taken from a separate search of ours in VASP, among several structures. By that search's energies in r²SCAN, set against HSE06's band edges, this is its stable charge for Fermi levels from 0 to 1.83 eV above the valence-band top, in a gap of 1.83 eV.", "It was relaxed in r²SCAN in supercells of 64 and 216 sites, and from r²SCAN's structure in HSE06 and in PBEsol in 64, each at that method's own lattice constants. Since one k-point can distort a defect in the small supercell, r²SCAN relaxed it there with 4 symmetric ones, and the force that one alone then leaves was taken out of the other two methods' relaxations. Its distances and stretching constants are given for the large supercell in r²SCAN, and for the small one in the other two.", "In each of those, force constants were calculated for the guest and its first neighbours, and for any far-moved or spin-bearing atoms and their neighbours, by moves of ±0.02 Å, with symmetry used for equivalent atoms. In r²SCAN's small supercell that was done for the nearest 17 atoms, out to about the second neighbours, and every method takes the outer ones' part from there. HSE06 and PBEsol take the change from the small supercell to the large one from r²SCAN. Further out, to about 9 Å, the change in the force constants comes from the defect's strain and the pure crystal's third-order constants.", "Each phonon's rate of scattering is the T-matrix's, which holds to all orders for one defect in an endless crystal (after Mingo and others, 2010). It's averaged over the defect's orientations, multiplied by the concentration, and added to the phonon's other rates. A rate that is given for a frequency is a weighted mean over the phonons within about 12% of it, each scaled to it as the fourth power (or within about 20% and as the square, for the pure crystal's). So near a sharp resonance it can be far from the rate at that very frequency. Mass and bonds interfere, so their separate parts don't add up to the whole. A resonance here is a frequency at which one scattering channel's phase shift rises through an odd multiple of π/2, where that channel scatters as strongly as it can. It may be sharp or very broad, and is counted only if the shift goes on by at least 0.1π before it falls back. The shifts are found with the crystal's spectrum smoothed over about 0.2% of its highest frequency, so a resonance that needs a sharper feature of that spectrum, such as a flat band's edge, isn't counted. In 200 tests on coarser grids of frequencies and wavevectors, 96% gave the same result within 3%. In the others the lowest resonance moved by up to 60%, or was found on only one grid.", "The pure crystal was relaxed in each method, at 0 K and with no thermal expansion. HSE06's was relaxed in r²SCAN with the hybrid's change in the forces and stress added, as found in a supercell of 64 atoms.", "Its harmonic force constants come from moving each atom by ±0.02 Å, in r²SCAN in a supercell of 216 atoms. HSE06's and PBEsol's are those, plus the method's own difference from r²SCAN in 64 atoms. Each supercell has one k-point, away from Γ, and a cutoff of 420 eV. The dipoles' long-range part has VASP's Born charges in PBEsol, and the electronic permittivity in r²SCAN from our DFT code.", "Its third- and fourth-order constants were fitted to the forces in small, randomly shaken supercells, in r²SCAN and in PBEsol. HSE06 has no fit of its own. It takes r²SCAN's, with the third order multiplied by 1.04, the ratio of the two methods' cubic forces in one shaken supercell.", "The conductivity is the lattice's alone, with three-phonon, four-phonon and natural isotope scattering, and is a mean over directions unless one is named. Relaxation times were summed over a mesh of 29,791 wavevectors, except in the three lowest branches, which our own script summed over 6,000 distinct ones that crowd towards Γ. There the three- and four-phonon rates are interpolated, with the three-phonon ones near Γ calculated on meshes two and four times as fine. For longer waves than were calculated, both are taken to fall as the square of the frequency. What the full solution of the Boltzmann equation adds to the relaxation times' result was taken from a mesh of 9,261 wavevectors, and the tunnelling between branches was added."], "known_error": "This method missed our pass mark against measurements at 300 K. For 11 impurities that give few free carriers, r²SCAN's added thermal resistivity is typically off by a factor of 1.6, either way, where the mark was 1.5. The worst three are off by 2.5 to 3, and the conductivity itself typically by 22%. Of 21 pairs of their samples that differ clearly, 15 are in the right order. A twelfth impurity gave no result. The change in the force constants is cut off beyond the nearest atoms, in every method alike. Against r²SCAN's own forces for a frozen sound wave, on ten dopants, that put the bonds' part of the scattering off by about 10% in the middle of the acoustic band, and by a typical factor of 1.5 (2.7 at worst) at the lowest frequencies tested, either way. Against published calculations of 12 defects, r²SCAN's added resistivity is within 40% for nine. For three shallow dopants it's about two to four times smaller than theirs, which we haven't explained."}, "results": {"r²SCAN": {"mean_conductivity_at_300_K_W_per_m_K": {"pure": 1450, "1e17 per cm³": 1430, "1e18 per cm³": 1310, "1e19 per cm³": 778, "1e20 per cm³": 254, "1e21 per cm³": 89.0}, "defects_per_cm3_that_lower_it_by": {"a tenth": 1.1e+18, "half": 1.2e+19}, "with_1e20_defects_per_cm3": {"fall_at_300_K_percent": 82, "added_thermal_resistivity_at_300_K_m_K_per_kW": 3.3, "conductivity_at_300_K_with_part_of_the_scattering_W_per_m_K": {"the change of mass alone": 258, "the change of the bonds alone": 962}, "other_conductivities_W_per_m_K": {"at 200 K": {"pure": 2620, "with_defects": 343}, "at 400 K": {"pure": 882, "with_defects": 211}, "at 600 K": {"pure": 435, "with_defects": 161}, "with boundaries that limit free paths to 20 nm, at 300 K": {"pure": 24.7, "with_defects": 20.5}, "with boundaries that limit free paths to 100 nm, at 300 K": {"pure": 111, "with_defects": 63.8}, "with boundaries that limit free paths to 1000 nm, at 300 K": {"pure": 617, "with_defects": 161}}, "below_which_half_of_the_heat_is_carried_by_relaxation_times_at_300_K": {"frequency_THz": {"pure": 5.7}, "free_path_nm": {"pure": 870}}, "mean_scattering_rates_of_phonons_at_300_K_per_ns": {"1.5 THz": {"by_the_defects": 0.075, "by_their_mass_alone": 0.074, "by_their_bonds_alone": 0.0018, "in_the_pure_crystal": 3.8}, "2 THz": {"by_the_defects": 0.24, "by_their_mass_alone": 0.23, "by_their_bonds_alone": 0.0068, "in_the_pure_crystal": 7.9}, "3 THz": {"by_the_defects": 1.2, "by_their_mass_alone": 1.2, "by_their_bonds_alone": 0.06, "in_the_pure_crystal": 8.1}, "4 THz": {"by_the_defects": 5.0, "by_their_mass_alone": 4.5, "by_their_bonds_alone": 0.46, "in_the_pure_crystal": 4.7}, "6 THz": {"by_the_defects": 34, "by_their_mass_alone": 31, "by_their_bonds_alone": 3.4, "in_the_pure_crystal": 3.8}, "8 THz": {"by_the_defects": 52, "by_their_mass_alone": 50, "by_their_bonds_alone": 1.5, "in_the_pure_crystal": 9.2}}}, "lowest_resonance": "none up to 8.8 THz, below which over 90% of the pure crystal's heat is carried", "the_guest's_neighbours": [{"to": "4 B", "distance_Å": 1.99, "stretching_constant_eV_per_Å2": 8.0}], "As's_neighbours_in_the_pure_crystal": [{"to": "4 B", "distance_Å": 2.07, "stretching_constant_eV_per_Å2": 8.2}], "principal_stiffnesses_against_moving_that_atom_alone_eV_per_Å2": {"P": [20.9, 20.9, 20.9], "As in the pure crystal": [20.2, 20.2, 20.2]}}, "HSE06": {"mean_conductivity_at_300_K_W_per_m_K": {"pure": 1620, "1e17 per cm³": 1600, "1e18 per cm³": 1450, "1e19 per cm³": 833, "1e20 per cm³": 268, "1e21 per cm³": 94.2}, "defects_per_cm3_that_lower_it_by": {"a tenth": 9.4e+17, "half": 1.1e+19}, "with_1e20_defects_per_cm3": {"fall_at_300_K_percent": 83, "added_thermal_resistivity_at_300_K_m_K_per_kW": 3.1, "conductivity_at_300_K_with_part_of_the_scattering_W_per_m_K": {"the change of mass alone": 273, "the change of the bonds alone": 1060}, "other_conductivities_W_per_m_K": {"at 200 K": {"pure": 2810, "with_defects": 364}, "at 400 K": {"pure": 1010, "with_defects": 223}, "at 600 K": {"pure": 505, "with_defects": 173}, "with boundaries that limit free paths to 20 nm, at 300 K": {"pure": 25.3, "with_defects": 21.0}, "with boundaries that limit free paths to 100 nm, at 300 K": {"pure": 114, "with_defects": 65.6}, "with boundaries that limit free paths to 1000 nm, at 300 K": {"pure": 657, "with_defects": 167}}, "below_which_half_of_the_heat_is_carried_by_relaxation_times_at_300_K": {"frequency_THz": {"pure": 5.8}, "free_path_nm": {"pure": 960}}, "mean_scattering_rates_of_phonons_at_300_K_per_ns": {"1.5 THz": {"by_the_defects": 0.072, "by_their_mass_alone": 0.07, "by_their_bonds_alone": 0.0018, "in_the_pure_crystal": 3.2}, "2 THz": {"by_the_defects": 0.23, "by_their_mass_alone": 0.22, "by_their_bonds_alone": 0.0065, "in_the_pure_crystal": 6.8}, "3 THz": {"by_the_defects": 1.2, "by_their_mass_alone": 1.2, "by_their_bonds_alone": 0.055, "in_the_pure_crystal": 7.6}, "4 THz": {"by_the_defects": 4.7, "by_their_mass_alone": 4.3, "by_their_bonds_alone": 0.41, "in_the_pure_crystal": 4.7}, "6 THz": {"by_the_defects": 33, "by_their_mass_alone": 30, "by_their_bonds_alone": 3.2, "in_the_pure_crystal": 3.5}, "8 THz": {"by_the_defects": 54, "by_their_mass_alone": 52, "by_their_bonds_alone": 1.3, "in_the_pure_crystal": 8.4}}}, "lowest_resonance": "none up to 8.9 THz, below which over 90% of the pure crystal's heat is carried", "the_guest's_neighbours": [{"to": "4 B", "distance_Å": 1.99, "stretching_constant_eV_per_Å2": 8.6}], "As's_neighbours_in_the_pure_crystal": [{"to": "4 B", "distance_Å": 2.06, "stretching_constant_eV_per_Å2": 8.9}], "principal_stiffnesses_against_moving_that_atom_alone_eV_per_Å2": {"P": [21.8, 21.8, 21.8], "As in the pure crystal": [21.1, 21.1, 21.1]}}, "PBEsol": {"mean_conductivity_at_300_K_W_per_m_K": {"pure": 1250, "1e17 per cm³": 1240, "1e18 per cm³": 1140, "1e19 per cm³": 712, "1e20 per cm³": 246, "1e21 per cm³": 89.1}, "defects_per_cm3_that_lower_it_by": {"a tenth": 1.2e+18, "half": 1.4e+19}, "with_1e20_defects_per_cm3": {"fall_at_300_K_percent": 80, "added_thermal_resistivity_at_300_K_m_K_per_kW": 3.3, "conductivity_at_300_K_with_part_of_the_scattering_W_per_m_K": {"the change of mass alone": 252, "the change of the bonds alone": 874}, "other_conductivities_W_per_m_K": {"at 200 K": {"pure": 2250, "with_defects": 339}, "at 400 K": {"pure": 770, "with_defects": 202}, "at 600 K": {"pure": 382, "with_defects": 153}, "with boundaries that limit free paths to 20 nm, at 300 K": {"pure": 24.3, "with_defects": 20.1}, "with boundaries that limit free paths to 100 nm, at 300 K": {"pure": 108, "with_defects": 62.0}, "with boundaries that limit free paths to 1000 nm, at 300 K": {"pure": 569, "with_defects": 154}}, "below_which_half_of_the_heat_is_carried_by_relaxation_times_at_300_K": {"frequency_THz": {"pure": 5.4}, "free_path_nm": {"pure": 840}}, "mean_scattering_rates_of_phonons_at_300_K_per_ns": {"1.5 THz": {"by_the_defects": 0.084, "by_their_mass_alone": 0.081, "by_their_bonds_alone": 0.0022, "in_the_pure_crystal": 3.5}, "2 THz": {"by_the_defects": 0.27, "by_their_mass_alone": 0.26, "by_their_bonds_alone": 0.0085, "in_the_pure_crystal": 7.3}, "3 THz": {"by_the_defects": 1.4, "by_their_mass_alone": 1.4, "by_their_bonds_alone": 0.079, "in_the_pure_crystal": 6.9}, "4 THz": {"by_the_defects": 6.9, "by_their_mass_alone": 5.9, "by_their_bonds_alone": 0.76, "in_the_pure_crystal": 4.9}, "6 THz": {"by_the_defects": 44, "by_their_mass_alone": 40, "by_their_bonds_alone": 3.2, "in_the_pure_crystal": 4.0}, "8 THz": {"by_the_defects": 46, "by_their_mass_alone": 45, "by_their_bonds_alone": 1.6, "in_the_pure_crystal": 11}}}, "lowest_resonance": "none up to 8.4 THz, below which over 90% of the pure crystal's heat is carried", "the_guest's_neighbours": [{"to": "4 B", "distance_Å": 1.99, "stretching_constant_eV_per_Å2": 8.2}], "As's_neighbours_in_the_pure_crystal": [{"to": "4 B", "distance_Å": 2.07, "stretching_constant_eV_per_Å2": 8.4}], "principal_stiffnesses_against_moving_that_atom_alone_eV_per_Å2": {"P": [20.2, 20.2, 20.2], "As in the pure crystal": [19.5, 19.5, 19.5]}}}, "agreement": "At 300 K, 1e20 of these defects per cm³ lower the mean conductivity by 82% in r²SCAN, 83% in HSE06 and 80% in PBEsol. So the methods agree closely on the added resistivity, whose largest value is 1.05 times the smallest. Beside that of the As that it replaces, the guest's mean stiffness is 4% higher in r²SCAN, 4% higher in HSE06 and 4% higher in PBEsol. In every method the change of mass alone scatters more than that of the bonds. None of them has a resonance in the range that was searched.", "structure": {"host": {"cell_in_Å": {"r²SCAN": {"a": 4.787}, "HSE06": {"a": 4.768}, "PBEsol": {"a": 4.778}}, "sites_in_r²SCAN": [["B", "4a", 0.0, 0.0, 0.0], ["As", "4c", 0.25, 0.25, 0.25]], "starting_structure": "a measured one from the Crystallography Open Database"}, "the_guest's_place_in_r²SCAN_as_fractions_of_the_cell": [0.25, 0.25, 0.25], "nearby_atoms_in_r²SCAN_in_Å_from_the_guest_with_x_along_a_and_y_in_the_plane_of_a_and_b": [["P", 0.0, 0.0, 0.0], ["B", -1.15, -1.15, -1.15], ["B", 1.15, 1.15, -1.15], ["B", 1.15, -1.15, 1.15], ["B", -1.15, 1.15, 1.15], ["As", 2.38, 2.38, 0.0], ["As", -2.38, -2.38, 0.0], ["As", -2.38, 0.0, -2.38], ["As", 0.0, 2.38, -2.38], ["As", 2.38, 0.0, 2.38], ["As", 0.0, -2.38, 2.38], ["As", 2.38, -2.38, 0.0], ["As", 0.0, -2.38, -2.38], ["As", 2.38, 0.0, -2.38], ["As", -2.38, 2.38, 0.0], ["As", -2.38, 0.0, 2.38], ["As", 0.0, 2.38, 2.38]]}, "notes": {"on all the methods": ["These values are for this defect alone, spread at random, with no clusters or precipitates. The higher concentrations may be far more than the crystal can dissolve.", "Spin–orbit coupling is left out.", "In r²SCAN, the added resistivity at 1e20 per cm³ changes by 2.6% without the finest mesh of wavevectors, by relaxation times, and by 0.43% if the second neighbours' own force constants come from the strain alone.", "The pure crystal's own force constants and scattering rates were calculated once beforehand, in 80 core-hours, which the runs below leave out."]}, "run_times": ["r²SCAN relaxation in VASP, 2 runs (64 to 216 atoms): 129 to 406 s each on 32 vCPUs (AMD EPYC).", "r²SCAN relaxation in VASP (64 atoms): 50 s on 16 vCPUs (AMD EPYC).", "r²SCAN force constants in VASP (64 atoms): 484 s on 16 vCPUs (AMD EPYC).", "the change in the force constants, and the supercell's stability, 4 runs: 2 to 3 s each on 4 vCPUs (AMD EPYC).", "r²SCAN force constants in VASP (216 atoms): 1,181 s on 32 vCPUs (AMD EPYC).", "the T-matrix, and the Boltzmann equation in phono3py, 3 runs: 259 to 275 s each on 16 vCPUs (Intel Xeon).", "the scattering's phase shifts, for any resonances, 3 runs: 79 to 82 s each on 16 vCPUs (AMD EPYC).", "HSE06 relaxation in VASP (64 atoms): 193 s on 16 vCPUs (AMD EPYC).", "HSE06 force constants in VASP (64 atoms): 1,485 s on 16 vCPUs (AMD EPYC).", "PBEsol relaxation in VASP (64 atoms): 19 s on 16 vCPUs (Intel Xeon).", "PBEsol force constants in VASP (64 atoms): 98 s on 16 vCPUs (Intel Xeon)."]}